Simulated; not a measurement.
{"formula": "C12H8IN3", "space_group": "P-1", "property": "orbital make-up of the electronic states", "method": {"name": "r²SCAN+rVV10, with Löwdin's projections of the states", "program": "our DFT code", "known_error": "In our tests on 61 crystals, our DFT code and VASP agreed within 0.05 eV on a centre and 1 point on a share nine times in ten, but another choice of orbitals often changes a share by 10 to 60% of itself, and typically moves a centre by 0.1 eV, or by 0.3 for an early metal's d and 0.7 for a metal's p."}, "notes": ["Our DFT code projects the states on free atoms' orbitals, made orthogonal by Löwdin's method, and our own script averages over energy, so counts and shares are approximate.", "A shell's centre is the mean energy of the middle 80% of its filled states, over all its element's atoms, and its marks are the means around their 10% and 90% points. Its count includes its share of the bonds, so a formally empty shell has one too.", "What a shell has below the lowest energy that is counted, as in the 2s bands of N, O and F, is left out, so its count can be short.", "Energies are from the valence-band top, and states are counted down to −12 eV. A shell may have gaps between its marks, so its centre is a mean and needn't be a level. Weight in a distant band can pull a mark far out, and the centre too.", "The shares of the highest filled and the lowest empty state are means over any states that are degenerate with them. Those within 0.3 eV can differ, since a flatter band nearby can outweigh that state.", "The rest of the states lies in shells that aren't named, such as most elements' outer s, or in no orbital, as between the atoms.", "These states are calculated without spin–orbit coupling, which would split I 5p.", "The remaining notes are on the crystal's structure and ground state.", "r²SCAN makes azides too stable beside N₂. So an azide can seem stable though the real one would release energy by giving off N₂.", "In a crystal of molecules, the gap in r²SCAN+rVV10 was typically 35 to 45% narrower than by G₀W₀ in our tests."], "values": {"filled_shells": {"C 2p": {"electrons_per_atom": 2.8, "centre_eV": -4.87, "lower_mark_eV": -9.5, "upper_mark_eV": -1.2}, "H 1s": {"electrons_per_atom": 0.7, "centre_eV": -5.94, "lower_mark_eV": -9.9, "upper_mark_eV": -3.3}, "N 2p": {"electrons_per_atom": 3.2, "centre_eV": -3.99, "lower_mark_eV": -7.0, "upper_mark_eV": -0.1}, "I 5p": {"electrons_per_atom": 4.1, "centre_eV": -3.73, "lower_mark_eV": -7.2, "upper_mark_eV": -1.1}}, "shares_within_0.3_eV_of_the_valence_band_top_percent": {"N 2p": 78, "C 2p": 16, "I 5p": 2, "the rest": 4}, "shares_within_0.3_eV_of_the_conduction_band_bottom_percent": {"C 2p": 68, "I 5p": 15, "N 2p": 6, "H 1s": 1, "the rest": 10}, "shares_of_the_highest_filled_state_percent": {"N 2p": 86, "C 2p": 7, "I 5p": 1, "the rest": 5}, "shares_of_the_lowest_empty_state_percent": {"C 2p": 93, "I 5p": 1, "the rest": 5}}, "structure": {"cell": {"a": 7.362, "b": 8.702, "c": 9.807, "alpha": 113.2, "beta": 91.96, "gamma": 111.58}, "sites": [["C", "2i", 0.1634, 0.3512, 0.2681], ["C", "2i", 0.1775, 0.2686, 0.1182], ["C", "2i", 0.1868, 0.5333, 0.335], ["C", "2i", 0.2115, 0.1156, 0.7846], ["C", "2i", 0.2155, 0.3673, 0.0313], ["C", "2i", 0.227, 0.6356, 0.2519], ["C", "2i", 0.2308, 0.2945, 0.8728], ["C", "2i", 0.2301, 0.0614, 0.6347], ["C", "2i", 0.2408, 0.5505, 0.1028], ["C", "2i", 0.2703, 0.4131, 0.8036], ["C", "2i", 0.2674, 0.1829, 0.569], ["C", "2i", 0.2887, 0.362, 0.654], ["H", "2i", 0.1325, 0.2718, 0.3331], ["H", "2i", 0.1602, 0.1272, 0.0693], ["H", "2i", 0.1776, 0.5972, 0.4529], ["H", "2i", 0.1829, 0.0189, 0.8334], ["H", "2i", 0.2155, 0.9224, 0.5687], ["H", "2i", 0.2463, 0.7774, 0.3011], ["H", "2i", 0.2794, 0.1372, 0.451], ["H", "2i", 0.3208, 0.4598, 0.6062], ["N", "2i", 0.3097, 0.9827, 0.1926], ["N", "2i", 0.3697, 0.774, 0.7212], ["N", "2i", 0.4706, 0.1037, 0.2353], ["I", "2i", 0.2962, 0.6767, 0.9539]], "relaxed_in": "r²SCAN+rVV10", "starting_structure": "a measured one from the Crystallography Open Database"}, "ground_state": {"method": "r²SCAN+rVV10", "program": "our DFT code", "energy_above_hull_meV_per_atom": 405, "magnetic_order": "none"}, "run_times": {"this_property": ["Our DFT code, r²SCAN+rVV10 single point with density of states (48 atoms, 48 k-points, 504-point k-mesh for the density of states): 2.1 min on 16 vCPUs (AMD EPYC)."]}}